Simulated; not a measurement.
{"material": "amorphous SiO₂/largely crystalline HfO₂ with an oxide layer of 75% Li and 25% Ba", "family": "dipole layers between amorphous silica and largely crystalline hafnia", "design": {"dopant": "Li", "codopant": "Ba", "share": 25}, "added_cations_1e14_per_cm2": {"Ba": 1.81, "Li": 5.44}, "method": "Learned potentials made this structure. NEP89 quenched the two films, and PET-MAD relaxed them, and then, with every mass set to 25 u, melted the middle of the stack at 5000 K, held it at 3200 K for 4.5 ps, cooled it to 1400 K in 9 ps and then to 100 K, and relaxed it. r²SCAN at 500 eV (PAW, Γ point, dipole correction) then relaxed it for up to 12 steps, towards 0.12 eV/Å. Atoms tagged 0 stayed where the potentials put them, and those tagged 2 moved as one body. The undoped stacks' and crystalline oxides' values were calculated beforehand in the DFT code, with the same PAW files. A threshold shift is the vacuum step of a blank, which is the same stack with a layer of HfO₂, less this stack's.", "check_against_measurements": "This method missed its check: for six elements, differences between mean shifts were 0.32 V off, where 0.25 was allowed and predicting no change gives 0.44. That supports a large change's direction, and not its size. The other quantities are unchecked. No measured shift was compared for Ba. No measured shift was compared for Li.", "limits": "There is no silicon channel, gate metal or fixed charge, and the layer was put at the interface by hand. The potentials have no explicit long-range electrostatics. PET-MAD's energies favour large dipoles more than r²SCAN's do, so it probably exaggerates differences between layers. The slab's free faces can set its gap. The melt's height is fixed by an assumed volume for each oxide, which the added thickness mostly repeats.", "note": "This is one small glass. Its step scatters from glass to glass by 0.6 to 1.2 V, depending on the layer, so only the mean of many is a prediction. A state's shares are as the DFT code divides it among the atoms, and another division would give other shares.", "zero_of_the_shifts": "The blank only adds HfO₂ to HfO₂, which should shift nothing, yet its vacuum step lies 0.26 ± 0.05 V from that of the stack with no layer, for an unknown cause. So the zero of these shifts is unsure by about that much, and those from the blank were mostly more negative than the measured ones.", "threshold_shift_of_all_cells_V": {"mean": -1.077, "standard_error": 0.077, "cells": 126, "mean_from_the_stack_with_no_layer": -0.805}, "r2SCAN": {"vacuum_step_hafnia_less_silica_eV": 0.353, "slab_gap_eV": 3.506, "highest_filled_state_shares": {"O": 0.94, "Si": 0.04, "Hf": 0.0, "Li": 0.02, "Ba": 0.0}, "lowest_empty_state_shares": {"O": 0.64, "Si": 0.3, "Hf": 0.02, "Li": 0.01, "Ba": 0.04}, "threshold_shift_V": -1.878, "largest_force_left_eV_per_angstrom": 0.113, "dopants": {"Ba": {"effective_coordination_number": 4.57, "oxygen_bond_angstrom": 2.624, "share_of_its_oxygens_on_Si": 0.7, "share_of_its_oxygens_on_Hf": 0.7}, "Li": {"effective_coordination_number": 3.66, "oxygen_bond_angstrom": 1.99, "share_of_its_oxygens_on_Si": 0.68, "share_of_its_oxygens_on_Hf": 0.68}}, "Si_O_Si_bridges": 40, "oxygens_on_one_Si": 16, "O_O_bonds": 0}, "structure_from_the_learned_potentials": {"cell_angstrom": [10.5, 10.5, 28.0], "elements": "O Si Si O O O Si O O O O Si O Si Si O Si Si O O O Si Si O O O O O O O O O Si O O O Si Si O O O Si O O O O Si O Si O Si O O O O Si O O Si Si O O Si Si O O Si O Si O O O Hf O O Hf O O Hf O O O Hf Hf Hf O O Hf O O Hf O O Hf O O O Hf O O O O O O Hf Hf O O O O O O O O O O O Hf Hf O O O O O O Hf Hf O O Hf O O Hf Hf Hf O O O O Hf O Hf Hf Hf Li Li Ba O O Ba Li O O Li O Li Li", "tags": "1101111001111010111110111011011110010100000000110000011001111100100100001221221122211221221112221111111221112112122212211121221222112222211112211111111111111", "positions_angstrom": [[1.434, 2.242, 9.31], [1.755, 8.303, 9.433], [0.545, 3.571, 8.83], [9.27, 5.418, 14.522], [0.273, 4.612, 10.031], [10.304, 3.52, 13.076], [5.859, 3.294, 14.159], [4.433, 6.752, 5.243], [5.133, 9.379, 5.739], [5.056, 9.339, 10.129], [4.777, 5.372, 9.456], [10.273, 6.138, 10.457], [6.127, 9.851, 12.42], [8.955, 9.348, 6.879], [5.225, 8.714, 11.654], [5.259, 4.156, 5.299], [0.663, 9.797, 14.36], [9.179, 9.191, 12.323], [4.834, 9.853, 14.66], [6.172, 3.009, 12.484], [8.036, 4.875, 12.274], [8.358, 6.497, 8.133], [3.642, 8.861, 14.114], [7.231, 2.991, 15.021], [1.478, 1.428, 11.725], [4.256, 7.725, 7.68], [8.865, 6.379, 9.671], [10.237, 6.043, 12.063], [6.817, 6.023, 8.056], [4.601, 2.279, 14.432], [2.332, 9.847, 14.473], [0.251, 9.304, 12.803], [5.649, 0.229, 9.509], [9.848, 2.943, 7.855], [9.446, 10.3, 8.093], [3.763, 8.685, 12.514], [4.066, 5.213, 5.677], [1.203, 0.866, 10.234], [5.896, 3.523, 7.709], [5.955, 1.586, 5.783], [10.474, 4.151, 5.566], [6.244, 3.152, 6.163], [1.408, 8.662, 7.916], [2.59, 8.597, 5.675], [10.284, 9.016, 5.954], [8.441, 7.936, 7.453], [7.378, 3.594, 11.522], [8.987, 9.065, 10.687], [6.064, 0.06, 6.397], [7.864, 3.404, 5.976], [1.165, 8.214, 6.383], [2.559, 4.74, 5.229], [1.379, 4.453, 7.732], [7.339, 0.312, 9.712], [10.046, 0.794, 10.333], [1.242, 4.994, 6.18], [0.971, 6.608, 6.212], [2.813, 7.036, 9.493], [9.504, 4.951, 13.041], [8.873, 10.332, 9.646], [5.044, 1.488, 10.258], [6.889, 4.089, 10.058], [9.262, 3.897, 6.641], [3.867, 6.323, 8.47], [1.851, 9.884, 9.99], [5.434, 0.229, 7.897], [4.122, 8.143, 6.082], [0.571, 7.5, 10.17], [6.134, 4.733, 8.77], [9.126, 5.378, 7.283], [7.634, 10.082, 6.24], [3.843, 5.244, 7.276], [2.159, 2.372, 18.518], [5.533, 7.776, 20.954], [5.532, 10.499, 20.761], [3.913, 7.792, 17.214], [9.033, 7.775, 20.953], [7.285, 5.29, 22.716], [5.459, 4.993, 18.592], [7.178, 0.891, 18.851], [9.035, 10.499, 20.761], [0.282, 2.849, 22.766], [9.033, 3.997, 22.342], [7.264, 7.516, 17.405], [10.056, 1.609, 12.515], [3.782, 5.29, 22.716], [9.031, 2.525, 20.953], [6.907, 9.462, 14.296], [3.782, 8.098, 22.768], [7.282, 2.848, 22.771], [9.383, 0.218, 18.586], [0.415, 1.53, 19.177], [7.333, 0.29, 15.57], [9.034, 9.246, 22.344], [0.284, 8.098, 22.767], [0.284, 0.04, 22.718], [9.018, 6.576, 16.945], [2.02, 5.579, 18.664], [7.129, 6.303, 19.06], [8.583, 0.156, 12.773], [5.672, 8.663, 18.131], [8.579, 8.954, 17.883], [0.217, 0.883, 14.325], [0.282, 5.29, 22.716], [2.034, 3.996, 22.342], [0.033, 7.912, 17.413], [3.806, 6.644, 19.053], [6.907, 7.797, 15.393], [7.283, 0.039, 22.718], [3.756, 1.265, 19.186], [6.671, 3.684, 17.795], [9.035, 5.25, 20.758], [5.38, 6.275, 16.991], [2.034, 10.498, 20.761], [5.534, 5.25, 20.76], [5.534, 2.525, 20.955], [0.046, 8.75, 15.421], [5.534, 3.996, 22.343], [7.282, 6.661, 21.242], [5.631, 4.846, 14.282], [2.295, 1.853, 16.6], [0.474, 9.592, 18.244], [2.034, 2.524, 20.953], [3.564, 4.044, 18.591], [3.783, 2.849, 22.768], [3.783, 1.41, 21.244], [5.286, 0.053, 18.619], [7.284, 8.098, 22.77], [2.032, 5.25, 20.759], [2.033, 9.246, 22.343], [9.141, 1.63, 17.172], [8.36, 8.133, 13.192], [0.282, 6.66, 21.241], [5.534, 9.246, 22.344], [0.282, 1.41, 21.243], [2.033, 7.776, 20.951], [3.783, 0.04, 22.719], [3.654, 9.796, 17.175], [5.277, 1.319, 16.996], [3.815, 0.86, 15.773], [1.029, 4.008, 18.0], [7.282, 1.41, 21.244], [3.782, 6.661, 21.242], [7.224, 1.961, 16.817], [7.388, 6.746, 12.184], [5.25, 6.429, 14.978], [0.032, 3.261, 15.812], [1.975, 7.016, 17.177], [5.828, 7.276, 11.694], [3.732, 3.049, 11.451], [9.02, 5.538, 18.853], [8.449, 2.425, 11.476], [0.278, 6.599, 19.098], [7.441, 5.014, 15.148], [3.725, 7.595, 15.106], [6.969, 0.93, 11.828], [9.057, 7.257, 14.887]]}, "structure_after_r2SCAN": {"cell_angstrom": [10.5, 10.5, 28.0], "elements": "O Si Si O O O Si O O O O Si O Si Si O Si Si O O O Si Si O O O O O O O O O Si O O O Si Si O O O Si O O O O Si O Si O Si O O O O Si O O Si Si O O Si Si O O Si O Si O O O Hf O O Hf O O Hf O O O Hf Hf Hf O O Hf O O Hf O O Hf O O O Hf O O O O O O Hf Hf O O O O O O O O O O O Hf Hf O O O O O O Hf Hf O O Hf O O Hf Hf Hf O O O O Hf O Hf Hf Hf Li Li Ba O O Ba Li O O Li O Li Li", "tags": "1101111001111010111110111011011110010100000000110000011001111100100100001221221122211221221112221111111221112112122212211121221222112222211112211111111111111", "positions_angstrom": [[1.434, 2.25, 9.302], [1.747, 8.335, 9.441], [0.545, 3.571, 8.83], [9.24, 5.642, 14.51], [0.266, 4.634, 10.017], [10.202, 3.669, 13.047], [5.797, 3.886, 14.105], [4.433, 6.752, 5.243], [5.133, 9.379, 5.739], [5.007, 9.406, 10.087], [4.771, 5.365, 9.453], [10.265, 6.173, 10.455], [6.129, 9.964, 12.324], [8.955, 9.348, 6.879], [5.17, 8.831, 11.637], [5.259, 4.156, 5.299], [0.616, 10.072, 14.299], [9.103, 9.277, 12.341], [4.763, 10.477, 14.476], [5.998, 3.508, 12.445], [8.04, 5.072, 12.207], [8.358, 6.497, 8.133], [3.628, 9.358, 14.053], [7.129, 3.427, 14.933], [1.388, 1.516, 11.734], [4.256, 7.725, 7.68], [8.876, 6.401, 9.654], [10.305, 6.128, 12.059], [6.817, 6.023, 8.056], [4.456, 2.98, 14.402], [2.256, 10.23, 14.378], [0.185, 9.528, 12.769], [5.646, 0.281, 9.505], [9.848, 2.943, 7.855], [9.446, 10.3, 8.093], [3.714, 9.016, 12.479], [4.066, 5.213, 5.677], [1.135, 0.908, 10.259], [5.896, 3.523, 7.709], [5.955, 1.586, 5.783], [10.474, 4.151, 5.566], [6.244, 3.152, 6.163], [1.408, 8.662, 7.916], [2.59, 8.597, 5.675], [10.284, 9.016, 5.954], [8.441, 7.936, 7.453], [7.318, 3.795, 11.53], [8.982, 9.141, 10.698], [6.064, 0.06, 6.397], [7.864, 3.404, 5.976], [1.165, 8.214, 6.383], [2.559, 4.74, 5.229], [1.379, 4.453, 7.732], [7.332, 0.348, 9.671], [9.969, 0.914, 10.311], [1.242, 4.994, 6.18], [0.971, 6.608, 6.212], [2.812, 7.056, 9.485], [9.455, 5.132, 13.037], [8.86, 10.371, 9.637], [5.128, 1.561, 10.288], [6.968, 4.129, 9.993], [9.262, 3.897, 6.641], [3.867, 6.323, 8.47], [1.781, 9.93, 9.994], [5.434, 0.229, 7.897], [4.122, 8.143, 6.082], [0.558, 7.533, 10.144], [6.134, 4.733, 8.77], [9.126, 5.378, 7.283], [7.634, 10.082, 6.24], [3.843, 5.244, 7.276], [2.163, 2.97, 18.49], [5.52, 8.401, 20.904], [5.518, 11.124, 20.711], [3.906, 8.369, 17.197], [9.019, 8.4, 20.903], [7.271, 5.914, 22.666], [5.46, 5.57, 18.553], [7.153, 1.489, 18.769], [9.022, 11.124, 20.711], [0.269, 3.474, 22.716], [9.019, 4.622, 22.292], [7.249, 8.105, 17.393], [9.947, 1.755, 12.515], [3.768, 5.915, 22.666], [9.017, 3.15, 20.903], [6.887, 9.929, 14.255], [3.768, 8.723, 22.718], [7.269, 3.473, 22.721], [9.41, 0.799, 18.526], [0.396, 2.144, 19.116], [7.253, 0.784, 15.531], [9.021, 9.871, 22.294], [0.27, 8.723, 22.717], [0.27, 0.665, 22.668], [8.962, 7.121, 16.869], [2.013, 6.168, 18.62], [7.116, 6.883, 19.015], [8.499, 0.263, 12.787], [5.655, 9.258, 18.112], [8.584, 9.49, 17.933], [0.102, 1.131, 14.314], [0.268, 5.915, 22.666], [2.02, 4.621, 22.292], [-0.007, 8.462, 17.391], [3.793, 7.242, 19.02], [6.789, 8.35, 15.399], [7.269, 0.664, 22.668], [3.755, 1.872, 19.134], [6.682, 4.319, 17.62], [9.021, 5.874, 20.708], [5.346, 6.841, 16.982], [2.02, 11.123, 20.711], [5.52, 5.875, 20.71], [5.52, 3.15, 20.905], [0.008, 9.039, 15.355], [5.52, 4.621, 22.293], [7.269, 7.286, 21.192], [5.822, 5.473, 14.222], [2.305, 2.393, 16.578], [0.481, 10.229, 18.019], [2.02, 3.149, 20.903], [3.57, 4.641, 18.57], [3.769, 3.474, 22.719], [3.769, 2.034, 21.194], [5.281, 0.65, 18.59], [7.27, 8.722, 22.72], [2.018, 5.874, 20.709], [2.02, 9.87, 22.293], [9.121, 2.154, 17.078], [8.297, 8.248, 13.231], [0.268, 7.285, 21.192], [5.52, 9.871, 22.294], [0.268, 2.035, 21.193], [2.019, 8.401, 20.901], [3.769, 0.665, 22.669], [3.664, 10.375, 17.096], [5.248, 1.919, 16.949], [3.819, 1.418, 15.746], [1.057, 4.6, 17.907], [7.268, 2.035, 21.194], [3.769, 7.286, 21.192], [7.199, 2.493, 16.76], [6.891, 6.699, 12.824], [5.283, 6.962, 15.069], [0.136, 3.623, 15.746], [1.97, 7.613, 17.154], [5.654, 7.352, 11.717], [3.644, 3.075, 11.493], [9.006, 6.124, 18.8], [8.251, 2.511, 11.588], [0.258, 7.188, 19.05], [7.464, 5.342, 15.432], [3.799, 8.154, 15.104], [6.916, 1.039, 11.636], [9.103, 7.512, 14.902]]}, "run_times": ["melt and quench of 2 cells with the learned potential PET-MAD, 64 runs (157 atoms): 1,957 to 4,808 s each on 4 vCPUs (AMD EPYC, Intel Xeon).", "r²SCAN relaxation, 126 runs (157 atoms): 85 to 944 s each on 16 vCPUs (AMD EPYC, Intel Xeon).", "HSE06 single point, 4 runs (157 atoms): 383 to 562 s each on 16 vCPUs (AMD EPYC)."]}